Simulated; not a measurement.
{"formula": "Na2LiInBr4", "space_group": "Cmcm", "property": "Bader charges", "method": {"name": "r²SCAN+rVV10, with Bader's analysis of the density", "program": "our DFT code", "known_error": "In our tests on over 100 crystals, our DFT code's and VASP's mean charges of an element differed by 0.01 e in the median, and by about 0.3 e at most, in perchlorates, where our DFT code's match a calculation with all the electrons."}, "notes": ["A Bader charge is not an oxidation state: in a salt it's usually smaller, and in an alloy it also counts how the atoms share the space.", "Our own script averages the atoms' charges, and gives any maximum of the density on a bond between two like atoms of a non-metal or metalloid to those atoms.", "The remaining notes are on the crystal's structure and ground state.", "The gap of a halide in r²SCAN+rVV10 is typically 25 to 35% too narrow, by our tests."], "structure": {"cell": {"a": 4.229, "b": 14.342, "c": 14.5}, "sites": [["Na", "8f", 0, 0.3727, 0.0505], ["Li", "4c", 0, 0.8436, 0.25], ["In", "4c", 0, 0.119, 0.25], ["Br", "4a", 0, 0, 0], ["Br", "4c", 0, 0.436, 0.25], ["Br", "8f", 0, 0.2627, 0.6167]], "relaxed_in": "r²SCAN+rVV10", "starting_structure": "a calculated one from the Alexandria database"}, "values": {"mean_charges_e": {"Na": 0.87, "Li": 0.89, "In": 0.75, "Br": -0.85}, "mean_basin_volumes_Å3": {"Na": 9.6, "Li": 3.6, "In": 31.2, "Br": 41.5}}, "ground_state": {"method": "r²SCAN+rVV10", "program": "our DFT code", "energy_above_hull_meV_per_atom": 40, "magnetic_order": "none"}, "run_times": {"this_property": ["Our DFT code, r²SCAN+rVV10 single point with Bader charges (16 atoms, 96 k-points): 14 s on 16 vCPUs (Intel Xeon)."]}}